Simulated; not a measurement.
{"title": "Selective deposition: MoCl₅ [molybdenum pentachloride] on a layer of the inhibitor SiMe₃(NMe₂) [(dimethylamino)trimethylsilane] on bare Ru(0001)", "layer": {"each_molecule_binds_by": "SiMe₃(NMe₂) → SiC₅H₁₄N* + ½ H₂", "molecules_in_the_full_cell": 3, "molecules_per_nm2": 1.9, "note": "The layer is taken as given here, whether or not it would form and last at a process's temperature."}, "notation": "A star marks what is bound to the surface, and an inhibitor's group is written as its formula in square brackets.", "series": [{"series": "Selective deposition: MoCl₅ [molybdenum pentachloride] on a layer of SiMe₃(NMe₂) [(dimethylamino)trimethylsilane] on each surface", "what_changes": "the surface"}, {"series": "Selective deposition: each precursor on a layer of SiMe₃(NMe₂) [(dimethylamino)trimethylsilane] on bare Ru(0001)", "what_changes": "the precursor"}, {"series": "Selective deposition: MoCl₅ [molybdenum pentachloride] on a layer of each inhibitor on bare Ru(0001)", "what_changes": "the inhibitor"}], "method": {"slab": "The slab was cut from the bulk crystal, with 4 atomic layers. The lowest 2 are held at the bulk's places. Its pattern was then repeated in a wider cell. Learned potentials proposed the layer's packing. For this record DFT relaxed all but the 50 held atoms of the slab's 163 (Ru₁₀₀Si₃C₁₅H₄₂N₃), in a periodic cell of 13.49 by 13.49 Å at 120° (1.57 nm²) that is 27.5 Å high. Those atoms and that height are the full layer's.", "dft": "Plane-wave PAW DFT, with a cutoff of 510 eV (around which the plane waves fade out), a 2×2 mesh of k-points shifted from Γ by 0.5 and 0.5 of a step, Gaussian smearing of 0.2 eV and a dipole correction. Each gas is one molecule in a box, at the same cutoff. Structures were converged on r²SCAN+rVV10's own forces, to 0.05 eV/Å, or at worst 0.1, unless a doubt says otherwise, by our optimiser, in which a learned potential only chooses the next point. Each energy is then a single point with a search for lower electronic states, magnetic ones included. The values in optB88-vdW and rev-vdW-DF2 are such single points on r²SCAN+rVV10's structures, and not those methods' own minima or saddles.", "search": "The structures were proposed by the potential PET-MAD (PET-MAD-S 1.6, learned from r²SCAN without spin), with D3(BJ) added. For binding, the whole precursor was dropped on the layer from up to 32 starts, and the lowest were briefly annealed with the layer. A reaction's own start counts as bound too, unless the potential's way in to it has a hump that would hinder it. A lower start behind such a hump is noted, or listed as a reaction if it binds by over 1.8 eV. Each search's energies count from the lowest, in DFT, of a few forms of the layer alone, among them any lower one that it had itself made. These reactions were searched, unless a note says otherwise: the sort that is fastest on the clean face and up to two others, at the roomiest places that the layer leaves, and the likeliest of a few sorts of attack on the inhibitor. For each, the precursor was lowered into the layer from up to 32 starts, held with its bonds half made, and annealed. The lowest structures were climbed to saddles, or scanned along those bonds. Where the top was low, the precursor was also drawn back out by stages, to look for a higher point on its way in. DFT then converged the best path's top and its products, but didn't follow the path between them. A saddle has a negative curvature in DFT along the reacting bonds, and may have soft unstable motions besides. Where none was reached, the top is a structure that springs held, without the springs' energy, which can lie above or below the true saddle. Where the way in has a top too, the values are for the one whose free energy at 500 K is estimated to be higher, and each rate takes whichever is higher by its own method and temperature. A second learned potential also annealed some of the best structures, and its structure is used where DFT found that clearly lower. A lower pose or path, or another reaction altogether, may exist.", "states": "All of these are r²SCAN+rVV10's, unless a key names another method. An atom's number is its place in the cell, and a bonded neighbour is any atom within about 1.3 times the sum of the covalent radii, which at a saddle can be a mere contact. Energies count from the surface before the step, with any arriving gas far away. Atoms' moments are Hirshfeld's. The dipole is the whole cell's, and is positive where its positive end is on top. The room above a site is the mean distance to the inhibitors' nearest heavy atom from points 1.5, 3 and 4.5 Å above it, each counted up to 6 Å. Positions are those of the precursor and the atoms that hold it, with the vacuum along +z.", "rates": "Rates are by transition-state theory, from each named method's energies on r²SCAN+rVV10's structures, with a value for each temperature. The spread is the range of the methods' logarithms. rev-vdW-DF2 and optB88-vdW are close kin, so their agreement shows little. Gases are ideal, with their translation, rigid rotation, symmetry number and spin. Vibrations from the clean face are r²SCAN+rVV10's harmonic ones for the same sort of state without the inhibitor, so they leave out any entropy that crowding takes. Estimated vibrations come from a rule of ours, which turns a gas's rigid motions into soft vibrations and is fitted to calculated ones, so their prefactors are only typical ones. On 919 calculated states, most of them outside that fit, it misses the free energy's thermal part by 12% on average (about 13-fold in a rate at 280 °C), and by far more with bulky ligands, so it's shifted to match a like calculated state where there is one. Every site is taken to cover 0.2 nm², to match the calculated one, to ignore its neighbours and to trap each molecule that strikes it while it's empty. Desorption follows from that by detailed balance. “At once” marks a constant over kT/h, about 10¹³ s⁻¹, where this theory fails and no spread is given. A reaction's rate is how fast an unreacted site is converted for good, if that were its only reaction. A product can fall back until its by-product leaves, or until a further step uses it up, which is assumed to take a second. Only the time that a site spends unreacted is counted, so a rate can exceed that step's. The rate includes the wait for a molecule, so it can't exceed the collisions, and methods that all reach that limit may still differ on the barrier. Tunnelling, other conformers and a weakly bound molecule's free gliding are left out, so the spread isn't the whole error. These are single steps on an ideal face, and not rates of growth."}, "known_errors": ["This method's transition states missed our check against measurements: r²SCAN+rVV10 put 18 of 19, mostly of small molecules on silicon and metals, lower against the gas than experiments do, and was off by 0.38 eV on average (76% of their mean size, or 3.7 decades in a rate at 250 °C), and rev-vdW-DF2 by 0.30 eV (59%). A second check judged r²SCAN+rVV10's mean errors by pass marks that we fixed beforehand. Its measurements are mostly of small molecules, and its desorptions mostly of weakly bound ones, near 200 K. The 55 free-energy barriers to desorption from metals were 22% off, mostly too high, which passes, but is no better than guessing one value for all (rev-vdW-DF2 was 30% off, mostly too low, and misses). Without Au and Ag r²SCAN+rVV10's error is 32%, which would miss. The 31 on bare oxides and graphite were 18% off, which passes (rev-vdW-DF2 was 29% off, and misses). The 20 prefactors of desorption were 1.5 decades off, mostly too high, which only just passes, but is no better than guessing one value for all. The 16 free-energy barriers to a first reaction on metals were 26% off, mostly too low, which misses (rev-vdW-DF2 was 26% off, mostly too low, and misses). The 14 free-energy barriers to a layer's decomposition on metals were 51% off, mostly too high, which misses, and is no better than guessing one value for all (rev-vdW-DF2 was 50% off, and misses). The worst was four times too high, in a perfect layer that left its fragments no free site, and 3 more layers gave no value. The 10 chances that a precursor reacts at a collision were 4.2 decades off, too high in 8, which misses, and is no better than guessing one value for all (rev-vdW-DF2 was 4.0 decades off, too high in 8, and misses). About half of those references are our estimates from the dose that saturates a face, whereas the calculation is for its best site. The 12 chances that H₂ or CH₄ reacts at a collision with a metal were 1.6 decades off, too high in 12, which passes (rev-vdW-DF2 was 1.0 decades off, too high in 10, and passes). The 43 full layers' densities were 27% off, which misses. On metals the outcome was right for 42 of 43 molecules that react on heating, and 18 of 27 that leave whole, which misses. Another 5 of its slowest cases hadn't ended. No rate was checked for a precursor of Mo, Ru or Hf, on a native oxide, or for any precursor on a layer.", "The layer is one packing in a small periodic cell, on an ideal slab, and a missing molecule repeats in every cell. A real layer has a range of gaps, and boundaries and dirt, and can spread aside to make room. A co-reactant can also change it, as by hydrolysing a silane's remaining ligands. So these numbers don't say whether a real film grows. No barrier in a layer has been checked against a measurement.", "Forty cases on layers were searched again, from another seed and with twice the effort. In r²SCAN+rVV10, 76 bound states moved by 0.06 eV on average (5% of the binding), and three were lower by 0.2 to 0.9 eV. 126 reactions' tops moved by 0.15 eV (13% of their mean distance from the gas's level): 12 were lower by 0.2 to 1.3 eV, and 14 higher by 0.2 to 1.0. So the fastest rate at 250 °C moved over a hundredfold on 17 of 75 faces. Both searches share their potentials and their rules for sites, and can miss the same path.", "Outside the rates, energies are electronic ones, extrapolated to no smearing, with no zero-point, thermal or entropy terms and no spin–orbit coupling. They hold for this slab and coverage, and the slab's size wasn't varied for this case.", "These are calculated steps on ideal slabs, and no forecast of whether or where a film grows, even where the methods agree. A rule that we built on such steps called 22 of 50 published cases of selective deposition rightly (44%), where always saying “no selectivity” gets 25."], "on_the_full_layer": {"the_layer_alone": {"room_above_the_roomiest_site_Å": 3.2, "work_function_eV": 3.06, "dipole_e_Å": 1.83}, "binding": {"doubts": ["Some of these results are doubtful; see the notes after them."], "value": {"quantity": "adsorption energy of the whole precursor, which is negative where it binds", "eV": {"r²SCAN+rVV10": -5.16, "optB88-vdW": -4.55, "rev-vdW-DF2": -4.51}, "agreement": "The slab's 3 methods with dispersion agree on the sign, and span 0.65 eV, or 13% of r²SCAN+rVV10's value."}, "held_by": "bonding of its Mo to the face's Ru and bonding of its Cl to the face's Ru", "shortest_distances_Å": {"its Cl to the face's Ru": 2.41, "its Mo to the face's Ru": 2.49}, "height_of_its_Mo_above_the_undisturbed_layer's_highest_heavy_atom_Å": -2.4, "bader_charge_of_the_bound_molecule_e": -1.38, "notes_on_the_results": {"doubts": ["The search moved inhibitors by up to 5.1 Å across the face, and the energies include that. No barrier to those moves was calculated, so the layer may block more than this shows."]}}, "reactions": [{"sort": "scission of its Mo–Cl bond", "equation": "MoCl₅ → MoCl₄* + Cl*", "outcome": "DFT converged a saddle, which in the learned potential leads from the whole precursor to the products.", "doubts": ["Some of these results are doubtful; see the notes after them."], "values": [{"quantity": "energy of the saddle, from the layer and the gas apart", "eV": {"r²SCAN+rVV10": -5.05, "optB88-vdW": -4.45, "rev-vdW-DF2": -4.39}, "agreement": "The slab's 3 methods with dispersion agree on the sign, and span 0.66 eV, or 13% of r²SCAN+rVV10's value."}, {"quantity": "barrier, from the bound precursor to the saddle", "eV": {"r²SCAN+rVV10": 0.1, "optB88-vdW": 0.11, "rev-vdW-DF2": 0.11}, "agreement": "The slab's 3 methods with dispersion span 0.01 eV, or 10% of r²SCAN+rVV10's value."}, {"quantity": "that top less the same reaction's on the clean face, each from its own reactants apart, in its own cell and at its own best site, which needn't be the same one", "eV": {"r²SCAN+rVV10": 0.77, "optB88-vdW": 0.51, "rev-vdW-DF2": 0.69}, "agreement": "The slab's 3 methods with dispersion agree on the sign, and span 0.26 eV, or 34% of r²SCAN+rVV10's value."}, {"quantity": "reaction energy with all the products on the surface, from the layer and the gas apart", "eV": {"r²SCAN+rVV10": -5.49, "optB88-vdW": -4.78, "rev-vdW-DF2": -4.74}, "agreement": "The slab's 3 methods with dispersion agree on the sign, and span 0.75 eV, or 14% of r²SCAN+rVV10's value."}], "states": [{"state": "the reaction's top", "energy_eV": -5.05, "lengths_Å": {"Mo164–Cl165": 3.04, "Cl165–Ru94": 2.49}, "height_of_its_Mo_above_the_undisturbed_layer's_highest_heavy_atom_Å": -2.4, "bonded_neighbours_Å": {"Ru94": "Cl165 2.49, 9 Ru at 2.58 to 2.75", "Mo164": "Cl168 2.38, Cl169 2.40, Cl166 2.46, Cl167 2.49, Ru95 2.41, Ru86 2.84, Ru91 2.87", "Cl165": "Ru90 2.44, Ru94 2.49"}, "bader_charges_e": {"Ru94": 0.08, "Mo164": 1.41, "Cl165": -0.54}, "moments_muB": {"cell": 0.39, "Ru94": -0.02, "Mo164": 1.04, "Cl165": 0.0}, "work_function_eV": 3.98, "dipole_e_Å": 1.0}, {"state": "the products on the surface", "energy_eV": -5.49, "lengths_Å": {"Mo164–Cl165": 3.89, "Cl165–Ru94": 2.48}, "height_of_its_Mo_above_the_undisturbed_layer's_highest_heavy_atom_Å": -2.4, "bonded_neighbours_Å": {"Ru94": "Cl165 2.48, 9 Ru at 2.57 to 2.74", "Mo164": "Ru95 2.27, Ru91 2.90, Ru86 3.10, Cl168 2.35, Cl169 2.44, Cl167 2.44, Cl166 2.47", "Cl165": "Ru89 2.43, Ru94 2.48, Ru90 2.49"}, "bader_charges_e": {"Ru94": 0.08, "Mo164": 1.4, "Cl165": -0.5}, "moments_muB": {"cell": 0.63, "Ru94": -0.01, "Mo164": 0.96, "Cl165": 0.0}, "work_function_eV": 3.85, "dipole_e_Å": 1.11}], "positions_Å": {"the reaction's top": "Ru86 -4.05 5.41 12.38; Ru90 -1.30 5.46 12.28; Ru91 -5.42 7.74 12.38; Ru94 -0.03 7.77 12.32; Ru95 -2.70 7.80 12.31; Ru100 -4.01 10.13 12.34; Mo164 -3.54 7.25 14.49; Cl165 -0.60 6.49 14.37; Cl166 -3.63 4.79 14.69; Cl167 -3.82 9.72 14.71; Cl168 -2.79 7.40 16.75; Cl169 -5.93 7.32 14.71"}, "notes_on_the_results": {"doubts": ["The search moved inhibitors by up to 5.1 Å across the face, and the energies include that. No barrier to those moves was calculated, so the layer may block more than this shows."]}}], "not_searched": ["No further reaction was searched, since in the learned potential the precursor reacts freely with the face itself."], "note_on_the_rates": "The bound precursor hardly leaves at these temperatures, so its metal is taken up however slowly it then reacts.", "rates": {"celsius": [250, 400, 550], "gas_pressure_Pa": 10, "log10_collisions_with_a_site_per_second": [4.1, 4.1, 4.0], "the_whole_molecule": {"vibrations": "estimated", "entropy_of_adsorption_J_per_mol_K_at_400_C_and_1_bar": -206, "desorption": {"log10_prefactor_per_second_at_400_C": 18.6, "arrhenius_activation_energy_eV_at_400_C": {"r²SCAN+rVV10": 5.07, "rev-vdW-DF2": 4.42, "optB88-vdW": 4.47}, "log10_rate_constant_per_second": {"r²SCAN+rVV10": [-30.3, -19.4, -12.5], "rev-vdW-DF2": [-24.0, -14.5, -8.5], "optB88-vdW": [-24.5, -14.9, -8.8], "spread": [6.3, 4.9, 4.0]}}, "log10_share_of_sites_taken_if_it_did_not_react": {"r²SCAN+rVV10": [0.0, 0.0, 0.0], "rev-vdW-DF2": [0.0, 0.0, 0.0], "optB88-vdW": [0.0, 0.0, 0.0], "spread": [0.0, 0.0, 0.0]}}, "reactions": [{"equation": "MoCl₅ → MoCl₄* + Cl*", "note": "By r²SCAN+rVV10 at 250 °C its product mostly falls back, so its rate rests on the assumed further step, and would be higher if that is quicker.", "vibrations": "from the clean face and estimated", "over_its_transition_state_from_the_bound_molecule": {"log10_prefactor_per_second_at_400_C": 13.2, "arrhenius_activation_energy_eV_at_400_C": {"r²SCAN+rVV10": 0.16, "rev-vdW-DF2": 0.17, "optB88-vdW": 0.17}, "log10_rate_constant_per_second": {"r²SCAN+rVV10": [11.7, 12.0, 12.2], "rev-vdW-DF2": [11.6, 11.9, 12.2], "optB88-vdW": [11.6, 12.0, 12.2], "spread": [0.1, 0.1, 0.0]}}, "log10_reverse_rate_constant_per_second": {"r²SCAN+rVV10": [8.3, 9.3, 9.9], "rev-vdW-DF2": [9.3, 10.0, 10.5], "optB88-vdW": [9.4, 10.1, 10.5], "spread": [1.1, 0.8, 0.6]}, "log10_rate_of_first_reaching_its_product_per_site_per_second": {"r²SCAN+rVV10": [4.1, 4.1, 4.0], "rev-vdW-DF2": [4.1, 4.1, 4.0], "optB88-vdW": [4.1, 4.1, 4.0], "spread": [0.0, 0.0, 0.0]}, "log10_rate_per_site_per_second": {"r²SCAN+rVV10": [3.3, 2.7, 2.3], "rev-vdW-DF2": [2.3, 1.9, 1.7], "optB88-vdW": [2.2, 1.9, 1.6], "spread": [1.1, 0.8, 0.7]}}]}}, "on_the_layer_with_one_molecule_missing": {"the_layer_alone": {"room_above_the_roomiest_site_Å": 5.8, "work_function_eV": 3.49, "dipole_e_Å": 1.47}, "binding": {"value": {"quantity": "adsorption energy of the whole precursor, which is negative where it binds", "eV": {"r²SCAN+rVV10": -6.14, "optB88-vdW": -5.37, "rev-vdW-DF2": -5.38}, "agreement": "The slab's 3 methods with dispersion agree on the sign, and span 0.77 eV, or 13% of r²SCAN+rVV10's value."}, "held_by": "bonding of its Mo to the face's Ru and bonding of its Cl to the face's Ru", "shortest_distances_Å": {"its Cl to the face's Ru": 2.42, "its Mo to the face's Ru": 2.43}, "height_of_its_Mo_above_the_undisturbed_layer's_highest_heavy_atom_Å": -2.4, "bader_charge_of_the_bound_molecule_e": -1.32}, "reactions": [{"sort": "scission of its Mo–Cl bond", "equation": "MoCl₅ → MoCl₄* + Cl*, where the product has changes beyond this equation (1 more Cl parted from the Mo)"}], "not_searched": ["No further reaction was searched, since in the learned potential the precursor reacts freely with the face itself."], "note_on_the_rates": "The bound precursor hardly leaves at these temperatures, so its metal is taken up however slowly it then reacts.", "rates": {"celsius": [250, 400, 550], "gas_pressure_Pa": 10, "log10_collisions_with_a_site_per_second": [4.1, 4.1, 4.0], "the_whole_molecule": {"vibrations": "estimated", "entropy_of_adsorption_J_per_mol_K_at_400_C_and_1_bar": -206, "desorption": {"log10_prefactor_per_second_at_400_C": 18.6, "arrhenius_activation_energy_eV_at_400_C": {"r²SCAN+rVV10": 6.06, "rev-vdW-DF2": 5.3, "optB88-vdW": 5.28}, "log10_rate_constant_per_second": {"r²SCAN+rVV10": [-39.8, -26.8, -18.5], "rev-vdW-DF2": [-32.5, -21.1, -13.9], "optB88-vdW": [-32.3, -21.0, -13.8], "spread": [7.5, 5.8, 4.7]}}, "log10_share_of_sites_taken_if_it_did_not_react": {"r²SCAN+rVV10": [0.0, 0.0, 0.0], "rev-vdW-DF2": [0.0, 0.0, 0.0], "optB88-vdW": [0.0, 0.0, 0.0], "spread": [0.0, 0.0, 0.0]}}, "reactions": [{"equation": "MoCl₅ → MoCl₄* + Cl*, where the product has changes beyond this equation (1 more Cl parted from the Mo)"}]}}, "run_times": ["annealing of the layer with the learned potential PET-MAD and D3(BJ), 2 runs (142 to 163 atoms): 579 to 764 s each on 16 vCPUs (Intel Xeon).", "search for the precursor's poses on the layer with the learned potential PET-MAD and D3(BJ), 2 runs (148 to 169 atoms): 696 to 775 s each on 16 vCPUs (AMD EPYC).", "search for the precursor's reaction in the layer with the learned potential PET-MAD and D3(BJ), 2 runs (148 to 169 atoms): 2,933 to 3,418 s each on 16 vCPUs (AMD EPYC).", "r²SCAN+rVV10 relaxation of a molecule in the DFT code, with the learned potential PET-MAD choosing the steps (6 atoms): 102 s on 8 vCPUs (AMD EPYC).", "r²SCAN+rVV10 single point of a molecule in the DFT code, with a search for lower electronic states (6 atoms): 49 s on 8 vCPUs (AMD EPYC).", "r²SCAN+rVV10 relaxation, with the learned potential PET-MAD choosing the steps, 7 runs (148 to 169 atoms): 777 to 1,172 s each on 32 vCPUs (AMD EPYC, Intel Xeon).", "anneals by molecular dynamics, and relaxations with a learned potential, and not DFT, 4 runs (148 to 169 atoms): 133 to 186 s each on one shared H100.", "r²SCAN+rVV10 single point, with a search for lower electronic states, 6 runs (148 to 169 atoms): 491 to 1,113 s each on 32 vCPUs (AMD EPYC, Intel Xeon).", "r²SCAN+rVV10 relaxation, with the learned potential PET-MAD choosing the steps, 5 runs (142 to 163 atoms): 102 to 281 s each on 16 vCPUs (AMD EPYC).", "r²SCAN+rVV10 single point, with a search for lower electronic states, 2 runs (142 to 163 atoms): 1,766 to 2,148 s each on 16 vCPUs (AMD EPYC).", "r²SCAN+rVV10 search for a saddle in the DFT code, with the learned potential PET-MAD choosing the steps, 2 runs (148 to 169 atoms): 1,119 to 1,248 s each on 32 vCPUs (AMD EPYC).", "rev-vdW-DF2 single point, with a search for lower electronic states, 2 runs (142 to 163 atoms): 778 to 1,018 s each on 16 vCPUs (AMD EPYC).", "optB88-vdW single point, with a search for lower electronic states, 2 runs (142 to 163 atoms): 786 to 1,066 s each on 16 vCPUs (AMD EPYC).", "rev-vdW-DF2 single point of a molecule in the DFT code, with a search for lower electronic states (6 atoms): 35 s on 8 vCPUs (AMD EPYC).", "optB88-vdW single point of a molecule in the DFT code, with a search for lower electronic states (6 atoms): 52 s on 8 vCPUs (AMD EPYC).", "rev-vdW-DF2 single point, with a search for lower electronic states, 6 runs (148 to 169 atoms): 311 to 374 s each on 32 vCPUs (AMD EPYC, Intel Xeon).", "optB88-vdW single point, with a search for lower electronic states, 6 runs (148 to 169 atoms): 276 to 415 s each on 32 vCPUs (AMD EPYC, Intel Xeon)."]}